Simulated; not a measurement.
{"formula": "Ba3V2O8", "space_group": "R-3m", "property": "point defect", "of": {"defect": "Fe on V's site"}, "method": {"name": "HSE06 supercell at one k-point, with the atoms held where r²SCAN left them after a search in PBEsol, and corrected for its size", "program": "VASP 6.6.1, with our DFT code for the band gap and the permittivities, and pydefect 0.10.1 for the correction", "known_error": "Twelve levels of V to Ni in five semiconductors, none an oxide or halide, lay 0.2 eV too near the valence band on average and up to 0.75."}, "notes": ["Charges from +3 to −3 were calculated, in a supercell of 52 atoms whose images lie 9.8 Å apart. There, at one mean-value k-point, away from Γ, VASP relaxed 33 defect structures with PBEsol, and then, with r²SCAN, the best at each charge that the defect held. A relaxation stops, often at its first step in the second functional, once it is predicted to gain under 4 meV more in the first or 8 meV in the second, and that gain is counted. One that runs out of steps may have up to 50 meV left. The size correction (after Kumagai and Oba) uses a static permittivity of 10 to 24 by axis.", "The remaining notes are on the crystal's structure and ground state.", "In our tests on thirteen oxides of pentavalent V, the gap in r²SCAN was from 13% narrower than the measured one to 30% wider, and more often wider."], "caution": "Some of these results are doubtful; see the notes after them.", "values": {"stable_charges": null, "transition_levels": null}, "structure": {"cell": {"a": 5.79, "c": 21.344}, "sites": [["Ba", "3a", 0, 0, 0], ["Ba", "6c", 0, 0, 0.2051], ["V", "6c", 0, 0, 0.4072], ["O", "6c", 0, 0, 0.3276], ["O", "18h", 0.161, 0.839, 0.5657]], "relaxed_in": "r²SCAN", "starting_structure": "a measured one from the Crystallography Open Database"}, "ground_state": {"method": "r²SCAN", "program": "our DFT code", "energy_above_hull_meV_per_atom": 0, "magnetic_order": "none"}, "notes_on_the_results": {"notes": ["VASP then ran HSE06 on five of the defect's structures and on the perfect cell, with the atoms held. Those are the states that were stable in r²SCAN or might become so, and the hybrid hasn't tested any other charge. The valence-band top is the perfect cell's highest level, moved by r²SCAN's step from its k-point to the true top, and the gap of 5.4 eV is HSE06's by our DFT code.", "Its levels in HSE06 aren't settled, since not every run finished soundly.", "Counting from the valence-band top, the study from r²SCAN's energies, in the same gap, has (+3/+1) unsettled at 0.09 eV; (+1/0) at 2.24 eV; (0/−1) at 2.90 eV; (−1/−2) at 3.67 eV.", "These further numbers aren't settled. By HSE06's own states, at +1, 0, −1 and −2, (+1/0) lies 1.74 eV above the valence-band top, (0/−1) lies 2.37 eV above the valence-band top and (−1/−2) lies 2.30 eV below the conduction-band bottom."]}, "run_times": {"this_property": ["Our DFT code, r²SCAN single point (13 atoms, 4×4×4 k-mesh): 16 s on 4 vCPUs (Intel Xeon Platinum 8488C).", "Our DFT code, HSE06 single point with band energies (13 atoms, 25 k-points, bands at 3 k-points): 24 s on 16 vCPUs (AMD EPYC).", "Our DFT code, r²SCAN single point with band energies (13 atoms, 108 k-points, bands at 4 k-points): 6 s on 4 vCPUs (AMD EPYC).", "Our DFT code, r²SCAN DFPT Γ-point phonons, permittivity and Born charges with their ground state (13 atoms, 4×4×4 k-mesh, 4×4×4 k-mesh for the density and further k-points of its own for the field's response): 41 s on 4 vCPUs (AMD EPYC 9R45).", "pydefect, finite-size charge corrections, 37 runs: 2 to 3 s each on 4 vCPUs (Intel Xeon), summing to 81 s.", "Its runs, timed or not, include those on the perfect crystal, and the semilocal search for the defect's structures."]}}